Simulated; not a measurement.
{"formula": "(NH4)2ReF6", "space_group": "P-3m1", "property": "relaxed structure and formation energy", "method": {"name": "r²SCAN+rVV10", "program": "dft", "known_error": "On molecular and organic crystals with hydrogen in our tests, none with a Hubbard U, it put 14 formation energies 0.1 eV per atom below their measured enthalpies, and made volumes 5% too small, on average. Its competing phases and elements may have used any of our builds. Put on one zero, their energies agreed within 0.13 meV per atom in nine of ten, but about one magnetic run in fifty ended in another state."}, "notes": ["A learned potential took the relaxation's first steps, and DFT finished it. No distortion of lower symmetry was looked for, except any that an order of spins or orbitals brings, so the crystal may be unstable against one.", "The values with spin–orbit coupling rest on a further run, with no atom moved and the spins started along c. All the others leave it out.", "The hull is built from a list of measured and predicted phases of these elements, in the same method. Most of those were relaxed by a learned potential and then loosely by DFT, which in a few left the potential's cell as it was.", "In our tests the cohesive energies of 22 transition metals missed by 0.4 eV per atom on average, and a compound carries its elements' errors in proportion.", "The formation energy leaves out zero-point energy, which matters with so much hydrogen, and in our tests those of compounds rich in N–H bonds lay 0.06 to 0.19 eV per atom below their measured enthalpies.", "The cohesive energy is relative to free atoms, and not to free molecules.", "A label such as H1 counts that element's sites, in the structure's order.", "Our list of phases has no other structure of this formula, so none was compared.", "Its gap is called direct or indirect in the zone of the magnetic cell, which is twice as large as the crystal's primitive cell and folds its bands.", "Without a U, the gap in r²SCAN+rVV10 of a compound with moments on an open d shell can be several times too narrow.", "With spin–orbit coupling a gap in r²SCAN+rVV10 is usually too narrow, so it needn't be nearer the real one than the gap without.", "The magnetic orders were compared without spin–orbit coupling, which is strong on Re, and can change which is lowest.", "r²SCAN+rVV10 can choose the wrong magnetic order, or give one to a crystal that really has none."], "values": {"formation_energy_eV_per_atom": -1.42, "energy_above_hull_meV_per_atom": 0, "cohesive_energy_eV_per_atom": 3.87, "band_gap_eV": 2.66, "gap_is_direct": false, "least_direct_gap_eV": 2.69, "density_g_per_cm3": 3.95, "volume_Å3_per_atom": 8.32, "magnetic_order": "antiferromagnetic", "kind_of_order_is_decided_in_this_method": true, "net_moment_μB_per_formula_unit": 0.0, "formation_energy_with_spin_orbit_eV_per_atom": -1.416, "band_gap_with_spin_orbit_eV": 2.3, "dimensions_of_bonding": 0, "is_polar": false, "nearest_neighbours_Å": {"N–H": 1.02, "Re–F": 1.96}, "neighbours": {"N": "4 H at 1.02 Å", "H1": "1 N at 1.02 Å, facing 3 F at 2.30 Å (N–H···F 128°)", "H2": "1 N at 1.02 Å, facing 1 F at 1.99 Å (N–H···F 136°)", "Re": "6 F at 1.96 Å [ReF₆ octahedron]", "F": "1 Re at 1.96 Å"}, "lowest_mixture_of_other_formulas": [{"formula": "NH4HF2", "space_group": "Pmna", "share_of_atoms": 0.753, "formation_energy_eV_per_atom": -1.183, "structure_is_from": "the Materials Project"}, {"formula": "Re2NF8", "space_group": "P-1", "share_of_atoms": 0.194, "formation_energy_eV_per_atom": -2.085, "structure_is_from": "our own calculations"}, {"formula": "ReF4", "space_group": "P-1", "share_of_atoms": 0.029, "formation_energy_eV_per_atom": -2.28, "structure_is_from": "our own calculations"}, {"formula": "Re3N", "space_group": "P-6m2", "share_of_atoms": 0.024, "formation_energy_eV_per_atom": -0.141, "structure_is_from": "the Materials Project"}], "energy_above_that_mixture_meV_per_atom": -54}, "structure": {"cell": {"a": 5.946, "c": 4.62}, "sites": [["N", "2d", "1/3", "2/3", 0.2961], ["H", "2d", "1/3", "2/3", 0.0746], ["H", "6i", 0.2403, 0.7597, 0.374], ["Re", "1a", 0, 0, 0], ["F", "6i", 0.1586, 0.8414, 0.7654]], "relaxed_in": "r²SCAN+rVV10", "before_relaxation": {"source": "a calculated one from the Open Quantum Materials Database", "space_group": "P-3m1", "cell": {"a": 5.751, "c": 4.541}, "sites": [["N", "2d", "1/3", "2/3", 0.294], ["H", "2d", "1/3", "2/3", 0.068], ["H", "6i", 0.2371, 0.7629, 0.3759], ["Re", "1a", 0, 0, 0], ["F", "6i", 0.165, 0.835, 0.7619]]}}, "notes_on_the_results": {"notes": ["The strongest bonds, judged by their lengths, form separate ReF₆ and NH₄ groups, and the shortest contact between those is H–F at 1.99 Å. Between atoms other than H it is N–F at 2.82 Å.", "The formation energy is relative to N₂ molecules, H₂ molecules, hcp Re and F₂ molecules."]}, "run_times": {"relaxation_and_ground_state": ["The learned potential PET-MAD, first guess at the structure, which DFT may not use (17 atoms): 7 s on 4 vCPUs (AMD EPYC).", "r²SCAN+rVV10 single point, 4 runs (17 atoms): from 6 s (80 k-points, light settings) to 19 s (80 k-points, spin-polarised, light settings) on 4 vCPUs (Intel Xeon), summing to 54 s.", "r²SCAN+rVV10 single point, 3 runs (34 atoms, spin-polarised, light settings): from 4 s (36 k-points) to 9 s (40 k-points) on 16 vCPUs (Intel Xeon), summing to 20 s.", "r²SCAN+rVV10 relaxation, 3 runs (spin-polarised): from 12 s (17 atoms, 384 k-points, 2 steps) to 24 s (34 atoms, 192 k-points, 2 steps) on 16 vCPUs (Intel Xeon), summing to 49 s.", "r²SCAN+rVV10 single point with band energies, 3 runs (34 atoms, spin-polarised): from 9 s (24 k-points, bands at 11 k-points) to 47 s (192 k-points, bands at 83 k-points) on 16 vCPUs (Intel Xeon), summing to 85 s.", "r²SCAN+rVV10+SOC single point with band energies, 2 runs (34 atoms, 24 k-points): 24 s (bands at 11 k-points) and 33 s (with a search for the band edges over many further k-points) on 16 vCPUs (Intel Xeon).", "Together these used 60 vCPU-minutes."]}}